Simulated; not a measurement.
{"formula": "EuB2O4Cl", "space_group": "P-1", "property": "magnetic ground state among collinear orders", "method": {"name": "r²SCAN", "program": "dft", "known_error": "On compounds whose moments are Eu's in our tests, it told rightly whether a magnet has a net moment or is an antiferromagnet in 40 of 65, gave a net moment to 25 of the 51 antiferromagnets, and gave moments to all 6 that have no magnetic order. Its competing phases and elements may have used any of our builds. Put on one zero, their energies agreed within 0.13 meV per atom in nine of ten, but about one magnetic run in fifty ended in another state."}, "notes": ["The moments are spins alone, and a site's is that within a sphere whose radius is about 0.4 of its atom's shortest bond.", "r²SCAN puts Eu's filled 4f levels too high, which narrows the gap of a compound of divalent Eu or closes it, and its volume can be 5% too small. It also binds trivalent Eu too weakly, by about 0.6 eV for each Eu atom beyond its usual error, in our test against measurement.", "Beside the open 4f shell of trivalent Ce, Eu or Yb, the gap in r²SCAN usually opens at the 4f levels, and was 4 to 8 times too narrow in our tests on five oxides."], "caution": "Some of these results are doubtful; see the notes after them.", "values": {"magnetic_order": "ferromagnetic", "kind_of_order_is_decided_in_this_method": true, "net_moment_μB_per_formula_unit": 6.0, "magnetisation_T": 0.67, "site_moments_μB": {"Eu": 6.01, "Cl": -0.11}, "list_of_orders": [{"order": "parallel spins", "energy_meV_per_magnetic_atom": 0}, {"order": "spins opposed in all of the Eu–Eu pairs at 4.05 Å, none at 4.19 Å, none at 4.81 Å and all at 6.24 Å", "energy_meV_per_magnetic_atom": 0.8}, {"order": "spins opposed in none of the Eu–Eu pairs at 4.05 Å, none at 4.19 Å, none at 4.81 Å and all at 6.24 Å", "energy_meV_per_magnetic_atom": 1.9}, {"order": "spins opposed in all of the Eu–Eu pairs at 4.05 Å, none at 4.19 Å, none at 4.81 Å and none at 6.24 Å", "energy_meV_per_magnetic_atom": 2.4}]}, "structure": {"cell": {"a": 4.211, "b": 6.448, "c": 8.086, "alpha": 82.48, "beta": 86.64, "gamma": 72.36}, "sites": [["Eu", "2i", 0.1688, 0.0436, 0.2142], ["B", "2i", 0.1862, 0.346, 0.8513], ["B", "2i", 0.4121, 0.4395, 0.1966], ["O", "2i", 0.0752, 0.464, 0.1789], ["O", "2i", 0.1676, 0.1511, 0.9229], ["O", "2i", 0.3916, 0.7651, 0.7904], ["O", "2i", 0.5034, 0.367, 0.8138], ["Cl", "2i", 0.1257, 0.2019, 0.5393]], "relaxed_in": "r²SCAN", "starting_structure": "a guess, made by putting other elements into another crystal's structure, and relaxing or resizing it with learned potentials"}, "ground_state": {"method": "r²SCAN", "program": "dft", "energy_above_hull_meV_per_atom": 33}, "notes_on_the_results": {"notes": ["By their coarse meshes of k-points, the list's energies can be several meV off.", "Its Eu has a moment of about 6 μB, which marks it as trivalent, or nearly so. The real trivalent ion has no moment in its ground state, since its orbital moment, which is left out here, cancels its spin. r²SCAN also puts its one empty majority-spin 4f level at or just above the Fermi level, which closes any real gap or makes it far too narrow.", "This is the lowest state found from 16 collinear starts. The list's distances and energies, per Eu, are from rougher runs with fewer k-points, on the structure to which parallel spins first relaxed. With the two compared states relaxed and with the full k-points, the best other state lies 1.7 meV per Eu higher. The list leaves out further states, from +3.2 up."]}}